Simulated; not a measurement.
{"formula": "BaCu2SnS4", "space_group": "C2", "property": "large polarons", "method": {"name": "r²SCAN, by Fröhlich's model and Feynman's solution of it, from the band masses, the Born charges and the vibrations at Γ", "program": "dft", "known_error": "In our tests on six simple semiconductors and halides, the electrons' coupling lay within 20% of the value that follows from measurements in five (listed by Devreese, arXiv:cond-mat/0004497) and was half of it in CuCl (whose measured phonon we took from memory), and holes, edges of d or f bands and compounds of Pb, Bi or Po weren't tested."}, "notes": ["Spin–orbit coupling is left out. Where an edge is made of the levels of Sn, other than s levels, it can change that carrier's mass severalfold, and the other values change with the mass.", "Masses are in electron masses, at the polar phonons' energy from each band edge, and α is the Fröhlich coupling. The model leaves out short-range forces, which can trap a carrier whatever its α.", "Here k is in the reciprocal vectors of the cell that is given.", "The remaining notes are on the crystal's structure and ground state.", "r²SCAN puts Cu's and Ag's filled d levels too high, so such a compound's gap is typically 0.6 to 1.1 eV too narrow, and can close."], "caution": "Some of these results are doubtful; see the notes after them.", "values": {"electron_frohlich_coupling": 0.854, "electron_polaron_binding_meV": 21, "electron_polaron_mass_m_e": 0.38, "hole_frohlich_coupling": null, "hole_polaron_binding_meV": null, "hole_polaron_mass_m_e": null, "mean_longitudinal_polar_phonon_meV": 24}, "structure": {"cell": {"a": 10.816, "b": 6.32, "c": 7.514, "beta": 131.18}, "sites": [["Ba", "2a", 0, 0, 0], ["Cu", "4c", 0.2003, 0.9423, 0.6227], ["Sn", "2b", 0, 0.505, 0.5], ["S", "4c", 0.1715, 0.7397, 0.8357], ["S", "4c", 0.1765, 0.2696, 0.4968]], "relaxed_in": "r²SCAN", "starting_structure": "a calculated one from the Alexandria database"}, "ground_state": {"method": "r²SCAN", "program": "dft", "energy_above_hull_meV_per_atom": 29, "magnetic_order": "none"}, "notes_on_the_results": {"notes": ["ε∞ is 6.50 and ε₀ is 10.4, and 1/ε∞ − 1/ε₀, as a mean over directions, is 0.0594. The longitudinal polar modes that screen most lie between 11 and 44 meV. One mean stands for them only roughly.", "Electrons, at Γ: the conductivity mass is 0.32, and α uses ⟨√m⟩² = 0.33. Summed over the polar modes, α is 0.85, and with a mean phonon of 24 meV the length √(ħ/2mω) is 21.6 Å. The polaron is bound by 21.1 meV, and its mass is 0.38.", "Holes, at the zone-boundary point k = (1, 0, 0): the conductivity mass is 1.7, and α uses ⟨√m⟩² = 1.9. Summed over the polar modes, α is 2.08, and with a mean phonon of 24 meV the length √(ħ/2mω) is 8.9 Å. The polaron is bound by 52.5 meV, and its mass is 2.7. With the band's anisotropy, the coupling is taken to add to the polaron's mass as α = 2.38 would in a round band. By direction and band, the masses run from about 0.99 to 6.4 or more, so one mass stands for them only roughly. None of these numbers for the holes counts as a value, since in r²SCAN another valley at the zone-boundary point k = (0, 0, 0.5), or a flat stretch of the band, lies within 0.05 eV of their edge, and the model leaves that out.", "With so narrow a calculated gap, ε∞ and a light band's mass can be far off, and the polarons' values with them.", "The remaining notes are on the crystal's structure and ground state.", "The crystal lies 29 meV per atom above another structure of this formula, one from the Materials Project in space group P3_121."]}, "run_times": {"this_property": ["r²SCAN DFPT Γ-point phonons, permittivity and Born charges with their ground state (8 atoms, 5×5×5 k-mesh, further k-points of its own for the field's response): 4.8 min on 16 vCPUs (Intel Xeon).", "r²SCAN single point with band energies, 5 runs (8 atoms, 45 k-points): from 6 s (bands at 16 k-points) to 44 s (bands at 105 k-points) on 4 vCPUs, summing to 2.1 min.", "Together these used 85 vCPU-minutes."]}}